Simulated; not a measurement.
{"formula": "CaY2ZrO6", "space_group": "R3", "property": "point defect", "of": {"defect": "Ca on Y's site", "site": ["Y", "3a", 0, 0, 0.7207]}, "method": {"name": "HSE06 supercell at one k-point, with the atoms held where r²SCAN left them after a search in PBEsol, and corrected for its size", "program": "VASP 6.6.1, with our DFT code for the band gap and the permittivities, and pydefect 0.10.1 for the correction", "known_error": "This sort of defect wasn't checked systematically, but donors' levels deeper than 0.1 eV were 0.3 eV from measured ones on average, and anion vacancies' 0.5 eV; it binds localised holes less deeply than our study in r²SCAN, by up to 2 eV in the widest gaps."}, "notes": ["Only the nearest neighbours are listed, so longer bonds may be left out.", "The remaining notes are on the crystal's structure and ground state.", "The gap in r²SCAN is typically 20 to 30% too narrow, by our tests."], "caution": "Some of these results are doubtful; see the notes after them.", "values": {"host_band_gap_eV": 6.23, "stable_charges": null, "transition_levels": [{"charges": "+2/0", "above_valence_band_eV": null, "below_conduction_band_eV": null}, {"charges": "0/-1", "above_valence_band_eV": 0.76, "below_conduction_band_eV": 5.47}]}, "structure": {"cell": {"a": 5.707, "c": 14.949}, "sites": [["Ca", "3a", 0, 0, 0], ["Y", "3a", 0, 0, 0.2188], ["Y", "3a", 0, 0, 0.7207], ["Zr", "3a", 0, 0, 0.5086], ["O", "9b", 0.01, 0.3697, 0.7807], ["O", "9b", 0.0586, 0.6748, 0.2741]], "relaxed_in": "r²SCAN", "starting_structure": "a calculated one from the Alexandria database"}, "ground_state": {"method": "r²SCAN", "program": "our DFT code", "energy_above_hull_meV_per_atom": 43, "magnetic_order": "none"}, "notes_on_the_results": {"notes": ["Charges from +3 to −1 were calculated, in a supercell of 60 atoms whose images lie 10.0 Å apart. There, at one mean-value k-point, away from Γ, VASP relaxed 16 defect structures with PBEsol, and then, with r²SCAN, the best at each charge that the defect held. A relaxation stops, often at its first step in the second functional, once it is predicted to gain under 4 meV more in the first or 8 meV in the second, and that gain is counted. One that runs out of steps may have up to 50 meV left. The size correction (after Kumagai and Oba) uses a static permittivity of 14.8 to 15.3 by axis. Of two sites it is on the one that is lowest at a charge of −1, by 0.17 eV in PBEsol. Its other charges were started only there, and on another site its levels may differ.", "VASP then ran HSE06 on four of the defect's structures and on the perfect cell, with the atoms held. Those are the states that were stable in r²SCAN or might become so, and the hybrid hasn't tested any other charge. The valence-band top is the perfect cell's highest level, moved by r²SCAN's step from its k-point to the true top, and the gap of 6.2 eV is HSE06's by our DFT code.", "The study in r²SCAN has these doubts. At a charge of +2, but for the move of the valence-band top to HSE06's, holes are bound hardly more deeply than in the perfect crystal, if at all, and may lie on the host. So that charge isn't counted. The closed shell at a charge of +1 came out unstable beside a stable open one, from whose structure it wasn't started. So a lower form or spin of it may have been missed, and its energy and levels aren't settled. By this method a hole also traps itself in the perfect crystal, by 0.76 eV, so no more than the rest of its depth binds it to the defect. Whether a charge more positive than +1 is stable isn't known, since that turns on an energy that this method can't give. The hybrid ran only on its structures, so a level beside a charge of +2 and +1 isn't settled here either.", "As the Fermi level rises through the gap, the defect's charge seems to go from +2 to 0, then −1. (+2/0) isn't settled, and came out 0.45 eV above the valence-band top and 5.78 eV below the conduction-band bottom. It takes more than one electron at once, but there the charge +1 lies 0.03 eV higher, so near that a negative U isn't shown. (0/−1) lies 0.76 eV above the valence-band top and 5.47 eV below the conduction-band bottom.", "Counting from the valence-band top, the study from r²SCAN's energies, in the same gap, has (+2/0) unsettled at 0.21 eV; (0/−1) at 1.16 eV. That study's energy at a charge of 0 isn't plain r²SCAN's, whose self-interaction tends to spread a carrier. The trapped hole's energy is taken from its orbital, as calculated in the same structure without that carrier. Not all of that study's levels are settled.", "At a charge of −1, it has 6 O at 2.34 to 2.42 Å, where Y had 6 O at 2.27 to 2.32 Å. At a charge of 0, with one unpaired electron and 66% of the atoms' spin on one O, it has 6 O at 2.29 to 2.45 Å, where Y had 6 O at 2.27 to 2.32 Å. At a charge of +2, with one unpaired electron and 85% of the atoms' spin on two O, it has 6 O at 2.27 to 2.47 Å, where Y had 6 O at 2.27 to 2.32 Å, and one O atom has moved 1.3 Å off its site, and two O have formed a bond of 1.49 Å.", "At a charge of +1, HSE06 leaves a force of 1.1 eV/Å, net of any in the perfect cell, on an atom of a localised state that misses being stable by 0.03 eV, so that state might gain up to some tenths of an eV by relaxing. With self-interaction taken out, the study in r²SCAN traps a hole 1.16 eV from the valence-band top, at a charge of 0. Methods can differ by half an eV or more on such a carrier, even on one structure.", "HSE06 often makes so wide a gap too narrow, by a few tenths of an eV or, in the widest, by over 2 eV, so levels may lie further from one edge or both than is given, and one just inside the true gap may be missed."]}, "run_times": {"this_property": ["Our DFT code, r²SCAN single point (10 atoms, 4×4×4 k-mesh): 6 s on 4 vCPUs (AMD EPYC).", "Our DFT code, HSE06 single point with band energies (10 atoms, 50 k-points, bands at 6 k-points): 74 s on 16 vCPUs (AMD EPYC).", "Our DFT code, r²SCAN single point with band energies (10 atoms, 5×5×5 k-mesh, bands at 4 k-points): 5 s on 4 vCPUs (AMD EPYC).", "Our DFT code, r²SCAN DFPT Γ-point phonons, permittivity and Born charges with their ground state (10 atoms, 4×4×4 k-mesh, further k-points of its own for the field's response): 19 s on 16 vCPUs (AMD EPYC).", "pydefect, finite-size charge corrections, 26 runs: 2 to 4 s each on 4 vCPUs, summing to 65 s.", "Its runs, timed or not, include those on the perfect crystal, and the semilocal search for the defect's structures."]}}